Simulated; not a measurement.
{"material": "A free film of cubic (fluorite, Fm-3m) CeO2 with (110) faces, 8 layers of cations thick, at its crystal's own lattice, with 4 × (H2O taken up) on each face of the cell", "series": ["A free film of cubic (fluorite, Fm-3m) CeO2 with (110) faces, 8 layers of cations thick, at its crystal's own lattice, with both faces ended alike. What changes is the ending.", "A free film of cubic (fluorite, Fm-3m) CeO2 with (110) faces, 8 layers of cations thick, at its crystal's own lattice, with n × (H2O taken up) on each face of the cell. What changes is the number n."], "method": "Plane-wave PAW DFT in VASP 6.6.1, with static nuclei and a 600 eV cutoff, on a neutral periodic film of Ce16O40H16 with 14 Å of vacuum and a dipole correction. It was cut from the crystal's r²SCAN+rVV10 structure (indexed on a cell of 5.427, 5.427 and 5.427 Å at 90.0°, 90.0° and 90.0°), with a face of 5.427 × 7.675 Å at 90.0°. Energies are on a 2×1 k-mesh that is shifted off Γ. Levels are on a 2×2 one with Γ, which can miss a band's edge, and so are HSE06's energies, as differences from r²SCAN+rVV10's. One-shot HSE06 is HSE06's energy and levels on r²SCAN+rVV10's orbitals, without self-consistency. There is no vibrational energy, substrate or electrode. The learned potential PET-MAD, with an electrostatic term of ours, relaxed 833 arrangements of a face on 1 cut of the crystal, with the inside held, and then 48 whole films. With its steps, r²SCAN+rVV10 relaxed 3 structures, and this is the lowest that keeps the phase. The others ended +0.12 and +0.13 eV from it. No larger cell was searched, and no other phase unless the film fell into it. Every atom was free, with no symmetry. The other functionals' values are single points on that structure and on its crystal's. By our own marks, a film keeps its phase if at most a twentieth of its middle layers' bonds break, as few are new, and as vectors they lie within 0.35 Å of the crystal's on average. A bond that moves by over 1.2 Å counts as broken.", "known_errors": ["r²SCAN+rVV10's adsorption energies of water, with no vibrations, against 10 heats measured on oxides' powders: 39% off on average (our mark is 25%), and 10 are too large in size; the changes between them are 59% off (mark 50%), and 26 of 33 go the right way. This missed our marks.", "r²SCAN+rVV10's adsorption energies of water and ammonia, with no vibrations, against 6 from thermal desorption off single faces of TiO2 and MgO: 24% off on average (our mark is 25%), and 5 are too large in size; the changes between them are 40% off (mark 50%), and 6 of 6 go the right way. This met our marks.", "r²SCAN+rVV10's surface energies with water, against 7 measured on powders: 62% off on average (our mark is 25%), and 0 are too large in size; the changes between them are 92% off (mark 50%), and 13 of 17 go the right way. This missed our marks.", "The crystals' ionisation energies in HSE06, one-shot or self-consistent, against 9 from photoemission on oxides and GaN: 7% off on average (our mark is 10%), and 3 are too large in size; the changes between them are 71% off (mark 50%), and 24 of 27 go the right way. This missed our marks.", "A search with twice the effort, from another seed, found a lower form, by over 0.02 J/m², in 3 of 34 films with an ending or moved ions that keep their phase. The largest gain was 0.09 J/m², or 8% of their mean surface energy.", "The records give the forms so found, but a film with no such start may have missed as much.", "With hydrogen on the faces, the levels depend on which of several nearly tied arrangements is lowest. In 33 of our first 94 watered films with several forms, those within 0.1 eV of each other differed by over 0.5 eV in the vacuum's step, and by up to 1.9 eV, or 30% of an ionisation energy.", "In PBEsol, Quantum ESPRESSO's energies for each area differ from VASP's by 1.1% on average, in 82 of our bare films.", "On average over the 20 of our bare CeO2 films that had both, one-shot HSE06 differs from self-consistent HSE06 by 1.1% in the energy for each area, -0.05 eV (-0.7%) in the ionisation energy and +1.02 eV (+32.1%) in the gap."], "thickness_at_the_crystal's_density_nm": 1.53, "r²SCAN+rVV10_phase": "Of the 96 bonds that its middle has as cut, it has broken 0, and it has made 0 new. As vectors they lie 0.08 Å from the crystal's. The coordination there is 8.0. So it keeps its phase.", "energies": {"about": "The film's energy over that of its crystal and the gases, for the area of its two faces, so it's their mean. The cell takes up 8 H2O, as free molecules at 0 K.", "surface_energy_J_per_m2": {"r²SCAN+rVV10": -0.236, "r²SCAN": -0.254, "PBEsol": -0.24, "LDA": -0.56, "one-shot HSE06": -0.125}, "the_compound's_usual_phase": "cubic (fluorite, Fm-3m)", "the_film's_energy_over_that_phase's_crystal_and_the_gases_meV_per_cation": {"r²SCAN+rVV10": -76.8, "r²SCAN": -82.4, "PBEsol": -78.0, "LDA": -181.9, "one-shot HSE06": -40.6}, "coverage": "9.60 × (H2O taken up) per nm²", "energy_of_the_change_from_the_bare_film_eV": {"for": "each (H2O taken up)", "r²SCAN+rVV10": -1.086, "r²SCAN": -0.956, "PBEsol": -0.906, "LDA": -1.235, "one-shot HSE06": -0.837, "methods_agree_on_the_sign": "yes"}}, "r²SCAN+rVV10_stress": {"about": "The film's stress beyond its crystal's, as the mean of its two faces. It's positive where a face would shrink, and x is along the cell's first axis.", "surface_stress_N_per_m": {"xx": 1.5, "yy": 0.3, "xy": 0.01}}, "levels_eV": {"the_top's_vacuum_over_the_bottom's": {"r²SCAN+rVV10": 0.0, "r²SCAN": 0.0, "PBEsol": 0.0, "LDA": 0.0}, "about_the_edges": "Against the vacuum beside each face. The film's own edges are its last filled and first empty levels, wherever in the film they lie. The crystal's edges are those of the bulk, placed by the mean potential at the middle layers' cations, so they leave out surface states and confinement.", "the_film's_own_edges": {"r²SCAN+rVV10": {"top": {"ionisation_energy": 6.65, "electron_affinity": 4.47}, "bottom": {"ionisation_energy": 6.65, "electron_affinity": 4.48}, "gap": 2.18}, "one-shot HSE06": {"top": {"ionisation_energy": 7.2, "electron_affinity": 2.72}, "bottom": {"ionisation_energy": 7.2, "electron_affinity": 2.72}, "gap": 4.48}}, "the_crystal's_edges": {"r²SCAN+rVV10": {"top": {"ionisation_energy": 6.67, "electron_affinity": 4.48}, "bottom": {"ionisation_energy": 6.67, "electron_affinity": 4.49}, "gap": 2.18}, "one-shot HSE06": {"top": {"ionisation_energy": 7.21, "electron_affinity": 2.77}, "bottom": {"ionisation_energy": 7.21, "electron_affinity": 2.77}, "gap": 4.44}}, "change_in_the_crystal's_ionisation_energy_from_the_bare_film_as_the_faces'_mean": {"r²SCAN+rVV10": 1.16, "one-shot HSE06": 1.17, "methods_agree_on_the_sign": "yes"}}, "r²SCAN+rVV10_structure": {"about": "Coordinations are Hoppe's effective ones, with their weighted bond lengths. An anion's charge is Bader's, with its hydrogens'. A face's anions are those down to 1.2 Å under its outer layer of cations.", "space_group_within_0.05_A": "P2_1/c", "its_cut_leaves_two_like_faces": true, "the_crystal": {"coordination": 8.0, "bond_A": 2.35, "bader_charge_e": 2.38, "anions": ["8 O on 4 cations at 2.35 Å, -1.19 e"]}, "layers_of_cations_from_the_top": {"coordination": [7.3, 7.7, 8.0, 7.9, 7.9, 8.0, 7.7, 7.3], "bond_A": [2.342, 2.339, 2.352, 2.348, 2.348, 2.353, 2.339, 2.342], "bader_charge_e": [2.44, 2.39, 2.39, 2.38, 2.38, 2.39, 2.39, 2.44]}, "spacings_between_them_A": [1.963, 1.896, 1.938, 1.906, 1.938, 1.896, 1.963], "their_changes_from_the_crystal's_percent": [2.3, -1.2, 1.0, -0.6, 1.0, -1.2, 2.3], "each_face's_anions_and_any_foreign_ones_inside": {"top": ["2 O on 3 cations at 2.23 Å, -1.12 e", "2 OH on 1 cation at 2.37 Å, -0.67 e", "2 OH on 3 cations at 2.48 Å, -0.66 e", "2 OH2 on 1 cation at 2.57 Å, -0.02 e"], "bottom": ["2 O on 3 cations at 2.23 Å, -1.12 e", "2 OH on 1 cation at 2.37 Å, -0.67 e", "2 OH on 3 cations at 2.48 Å, -0.66 e", "2 OH2 on 1 cation at 2.58 Å, -0.02 e"]}, "cell_A": [[5.427, 0.0, 0.0], [0.0, 7.675, 0.0], [0.0, 0.0, 32.9]], "fractional_positions": {"H": "0.3078 0.7314 0.7866; 0.6855 0.2315 0.7866; 0.7700 0.9511 0.7677; 0.2235 0.4509 0.7677; 0.9336 0.7773 0.7666; 0.0599 0.2772 0.7666; 0.9084 0.5158 0.7323; 0.0854 0.0155 0.7323; 0.5854 0.2355 0.2677; 0.4084 0.7357 0.2677; 0.5601 0.9737 0.2334; 0.4339 0.4738 0.2334; 0.7237 0.8000 0.2323; 0.2702 0.3002 0.2323; 0.1855 0.0196 0.2134; 0.8082 0.5196 0.2134", "O": "0.7618 0.8222 0.7668; 0.2318 0.3221 0.7668; 0.7593 0.1882 0.7619; 0.2341 0.6881 0.7619; 0.2113 0.0108 0.7116; 0.7826 0.5110 0.7116; 0.3071 0.4979 0.6937; 0.6868 0.9979 0.6937; 0.2439 0.7684 0.6473; 0.7499 0.2684 0.6473; 0.2486 0.2340 0.6454; 0.7452 0.7340 0.6454; 0.2506 0.5033 0.5890; 0.7432 0.0034 0.5890; 0.2438 0.9979 0.5858; 0.7500 0.4980 0.5858; 0.7464 0.7544 0.5299; 0.2475 0.2545 0.5299; 0.2469 0.7468 0.5287; 0.7469 0.2468 0.5287; 0.2469 0.0043 0.4713; 0.7470 0.5043 0.4713; 0.7475 0.9966 0.4701; 0.2465 0.4966 0.4701; 0.2500 0.7531 0.4142; 0.7438 0.2531 0.4142; 0.2433 0.2478 0.4110; 0.7506 0.7477 0.4110; 0.7487 0.0172 0.3546; 0.2453 0.5172 0.3546; 0.2500 0.9828 0.3527; 0.7440 0.4828 0.3527; 0.1869 0.2533 0.3063; 0.8071 0.7533 0.3063; 0.2826 0.7403 0.2884; 0.7113 0.2402 0.2884; 0.2594 0.0629 0.2381; 0.7343 0.5629 0.2381; 0.7320 0.9288 0.2332; 0.2620 0.4290 0.2332", "Ce": "0.4876 0.7504 0.7052; 0.5062 0.2503 0.7052; 0.0081 0.5017 0.6455; 0.9858 0.0017 0.6455; 0.4980 0.7509 0.5879; 0.4959 0.2509 0.5879; 0.9983 0.0005 0.5290; 0.9956 0.5005 0.5290; 0.4956 0.7505 0.4710; 0.4983 0.2505 0.4710; 0.9959 0.0002 0.4121; 0.9980 0.5003 0.4121; 0.4858 0.2495 0.3545; 0.5082 0.7495 0.3545; 0.0063 0.0009 0.2948; 0.9877 0.5008 0.2948"}}, "run_times": ["a crystal's r²SCAN+rVV10 relaxation in VASP, with steps from PET-MAD (12 atoms): 352 s on 16 vCPUs (AMD EPYC).", "a search of the faces with the learned potential PET-MAD, 5 runs (48 to 72 atoms): 314 to 901 s each on 16 vCPUs (AMD EPYC, Intel Xeon).", "a film's r²SCAN+rVV10 relaxation in VASP, with steps from PET-MAD, 4 runs (48 to 72 atoms): 707 to 1,470 s each on 16 vCPUs (AMD EPYC, Intel Xeon).", "relaxations with the learned potential PET-MAD, 2 runs (48 to 72 atoms): 42 to 60 s each on 8 vCPUs (AMD EPYC, Intel Xeon).", "a film's single points in VASP, in r²SCAN+rVV10, r²SCAN, PBEsol and the LDA, with Bader's charges by critic2, 2 runs (48 to 72 atoms): 1,208 to 1,306 s each on 16 vCPUs (AMD EPYC).", "a film's one-shot HSE06 single point in VASP, after one in r²SCAN+rVV10, 2 runs (48 to 72 atoms): 987 to 1,365 s each on 16 vCPUs (AMD EPYC).", "a crystal's single points in VASP, in r²SCAN+rVV10, r²SCAN, PBEsol and the LDA, with Bader's charges by critic2 (12 atoms): 156 s on 8 vCPUs (AMD EPYC).", "a crystal's one-shot HSE06 single point in VASP, after one in r²SCAN+rVV10, 2 runs (12 atoms): 147 to 158 s each on 8 vCPUs (AMD EPYC).", "a crystal's single points in VASP, in r²SCAN+rVV10, r²SCAN, PBEsol and the LDA, with Bader's charges by critic2 (12 atoms): 230 s on 16 vCPUs (AMD EPYC).", "a film's HSE06 single point in VASP, after one in r²SCAN+rVV10 (48 atoms): 6,214 s on 32 vCPUs (Intel Xeon).", "a crystal's HSE06 single point in VASP, after one in r²SCAN+rVV10 (12 atoms): 1,293 s on 16 vCPUs (AMD EPYC).", "a molecule's r²SCAN+rVV10 relaxation in VASP, and its single points in the other functionals (3 atoms): 457 s on 16 vCPUs (AMD EPYC)."]}